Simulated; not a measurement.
{"step": "Hf(CH3O)(MeCp)2(CH3)(NH2)* → Hf(CH3O)(MeCp)2(CH3)(NH)* + H*", "abbreviations": {"MeCp": "methylcyclopentadienyl, C6H7"}, "face": "HfN(100)", "about": "Part of a network of reactions for the thermal atomic layer deposition of HfN on itself. The slab was cut from the crystal at rev-vdW-DF2's lattice (a = 4.529 Å), and is 6.9 Å thick, with its lowest 50% of atoms held and Hf and N outermost. In rev-vdW-DF2 it had the lowest surface energy of 6 endings with the film's own formula, of 6 low-index faces that aren't polar, each in its smallest cell. In rev-vdW-DF2's tests of this slab with Cl, CO and an adatom, a finer k-mesh than the energies' moved an energy of adsorption by up to 0.02 eV (1.1%), a wider cell (where the site was the same) by 0.01 eV (0.6%), and more held layers by 0.07 eV (3.0%), where the percentages are of those energies' mean size. Its low work function can bring the program's warning of density in the vacuum, but 7.5 Å more vacuum moved the energies of NH₃, NH₂ and Br by at most 0.001 eV (0.1% of their binding). Vibrations are taken on a rigid slab, so by the reduced mass the stretch of a bond to one of its N, other than H's, can be a quarter or more too low.", "method": "Plane-wave PAW DFT in our DFT code. rev-vdW-DF2 made the structures and vibrations, from starts that learned potentials proposed, and r²SCAN+rVV10, optB88-vdW and RPBE are single points on those structures. optB88-vdW is close kin to rev-vdW-DF2, so their agreement shows little, and RPBE has no dispersion, so it binds large fragments too weakly. A star marks what is adsorbed. Each fragment is alone in its cell on a clean face, where a film that grows is crowded and rough. Energies are electronic, with no zero-point energy unless they say so. The slab is Hf60N60, with its lowest 60 atoms held, in a cell of 1.54 nm² by 27.5 Å, with a dipole correction. Its k-mesh is 2×2 shifted for structures and 3×3 shifted for energies, which are extrapolated from a Gaussian smearing of 0.2 eV. Each energy had a search for lower electronic states. rev-vdW-DF2's also tested for a magnet, and the other methods have spin only where it found one. Wavenumbers are with the slab held still, so by the reduced mass the stretch of a bond to one of its atoms is too low, by up to about half where that atom is much the lighter. Reactants and products are each at their lowest found, and apart, from runs that aren't among those timed here. Atoms count as bonded within 1.22 times the sum of their covalent radii plus 0.1 Å, and hollows of different stacking aren't told apart.", "search": "The learned potential PET-MAD began 18 scans and 40 guesses with the bonds half made, and refined the lowest, which it also tried at 24 other places. Another learned potential climbed from 32 copies of the lowest tops. DFT tried 3 of the lowest paths, and a lower one may exist. Moves between sites and conformers are taken to be faster than the step. One calculator jumped between all these structures, which is the likely cause of any warning on its trajectory's energy.", "known_errors": ["Against 15 barriers of small molecules on Ru, Rh, Ir and NiAl, derived from measurements (three are those of functionals that match molecular beams, one of them RPBE), the mean absolute error was 0.41 eV (46% of the mean size) in rev-vdW-DF2, 0.50 (55%) in r²SCAN+rVV10, 0.35 (39%) in optB88-vdW and 0.16 (18%) in RPBE. On average rev-vdW-DF2 put the 7 from the gas 0.56 eV (77%) too low, the 5 splittings on the surface 0.29 eV (31%) too low and the 3 recombinations 0.28 eV (22%) too high. In rev-vdW-DF2, 29 differences between them of over 0.2 eV (0.87 on average) were 58% off, and 86% had the right sign. So rev-vdW-DF2 missed our pass mark (0.2 eV and 25%, with differences under 50% off and 85% right in sign). RPBE met it. Trends between faces are barely tested. No measured case had a halogen, a precursor or a large ligand, or was on Mo or a silicide.", "In all 26 whole reactions that were checked against tabulated enthalpies (of metal halides, carbonyls and RuO₄), all four methods put the way from the gaseous precursor to the film too far uphill, by a mean 1.6 to 1.9 eV a molecule (47% to 57% of the mean size). Their spread doesn't show this error, and how it's shared among the steps is unknown.", "A random 162 steps were searched again on PET-MAD alone, about three times as hard and from another seed. In rev-vdW-DF2 its top was over 0.1 eV lower (about 14% of a typical barrier) in 24, and that much higher in 11. Only 10 of the lower ones were converged saddles that lead to the products, and those were at most 0.5 eV lower.", "As a test of the program alone, VASP made r²SCAN+rVV10 single points on the same structures for 1099 steps of smaller fragments without spin. Its barriers differed from our DFT code's by a mean 0.004 eV (0.6% of their mean size), and by at most 0.03."], "outcome": "The top is a saddle that was converged on DFT's forces, with a negative curvature along its mode. DFT relaxations from its two sides gave the structures before and after it. Those could stop at 0.05 eV/Å, so either may be a shelf and no true minimum. It's the highest point of a path of several stages, not all of which DFT followed.", "top_above_the_reactants_eV": {"r²SCAN+rVV10": 1.15, "optB88-vdW": 1.16, "RPBE": 1.15}, "reaction_energy_eV": {"r²SCAN+rVV10": -0.34, "optB88-vdW": -0.26, "RPBE": -0.44, "signs": "agree"}, "rates": {"about": "By transition-state theory, at kT/h over the highest in free energy of the top and the two sides, with no tunnelling, diffusion or count of equivalent paths. Where two fragments meet, a constant is per site, and is to be multiplied by both coverages. The adsorbate's atoms vibrate harmonically on a rigid slab, with imaginary modes and those under 50 cm⁻¹ raised to that, which understates the entropy of what is loosely bound.", "°C": [200, 300, 400], "forward": {"rev-vdW-DF2_zero_point_change_to_the_top_eV": -0.24, "rev-vdW-DF2_prefactor_over_the_top_at_300_°C_per_s": "9.1e+12", "log10_rate_constant_per_s": {"rev-vdW-DF2": [3.5, 5.2, 6.4], "r²SCAN+rVV10": [3.2, 5.0, 6.2], "optB88-vdW": [3.1, 4.9, 6.1], "RPBE": [3.3, 5.0, 6.3], "range": [0.4, 0.3, 0.3], "range_without_RPBE": [0.4, 0.3, 0.3]}}, "backward": {"rev-vdW-DF2_zero_point_change_to_the_top_eV": -0.05, "rev-vdW-DF2_prefactor_over_the_top_at_300_°C_per_s": "3.7e+13", "log10_rate_constant_per_s": {"rev-vdW-DF2": [1.4, 3.6, 5.1], "r²SCAN+rVV10": [-1.8, 0.9, 2.8], "optB88-vdW": [-1.1, 1.5, 3.3], "RPBE": [-2.9, 0.0, 2.1], "range": [4.3, 3.6, 3.0], "range_without_RPBE": [3.2, 2.7, 2.3]}}}, "in_rev-vdW-DF2": {"apart": {"Hf(CH3O)(MeCp)2(CH3)(NH2)*": "C to 1 Hf (×2); H to 1 Hf (×3); O to 1 Hf; N to 1 Hf", "Hf(CH3O)(MeCp)2(CH3)(NH)*": "Hf to 1 Hf; C to 1 Hf; O to 1 Hf; N to 1 Hf", "H*": "H to 1 Hf"}, "along_the_path": {"before": {"eV_against_the_top_on_the_structures_mesh": -1.16, "parting_N37–H39_Å": 1.03, "bonded": "Hf to 4 Hf and 1 N; C to 1 Hf (×2); O to 1 Hf; N to 1 Hf"}, "top": {"eV_against_the_top_on_the_structures_mesh": 0.0, "parting_N37–H39_Å": 1.45, "bonded": "Hf to 4 Hf and 1 N; C to 1 Hf (×2); O to 1 Hf; N to 1 Hf; H to 1 Hf and 1 N"}, "after": {"eV_against_the_top_on_the_structures_mesh": -0.17, "parting_N37–H39_Å": 2.05, "bonded": "Hf to 4 Hf and 1 N; C to 1 Hf (×3); O to 1 Hf; N to 1 Hf; H to 1 N"}}, "at_the_top": {"bonds_to_the_slab_Å": {"Hf1–N(s)": [2.22], "Hf1–Hf(s)": [3.2, 3.29, 3.32, 3.49], "C2–Hf(s)": [2.44], "C15–Hf(s)": [2.68], "O36–Hf(s)": [2.15], "N37–Hf(s)": [2.13], "H39–N(s)": [1.24], "H39–Hf(s)": [2.18]}, "own_bonds_Å": {"Hf1–C2": 2.43, "Hf1–H4": 2.31, "C6–C10": 1.5, "C10–C11": 1.41, "Hf1–C13": 2.58, "C11–C13": 1.42, "C13–C15": 1.44, "C10–C17": 1.41, "C15–C17": 1.44, "C19–C23": 1.5, "C23–C24": 1.4, "Hf1–C26": 2.54, "C24–C26": 1.45, "C26–C28": 1.44, "C23–C30": 1.43, "C28–C30": 1.4, "Hf1–O36": 2.14, "C32–O36": 1.42, "Hf1–N37": 2.04}, "bader_charge_e": -1.14, "bader_charges_e": {"Hf1": 2.22, "C2": -0.63, "C6": 0.03, "C10": -0.02, "C11": -0.04, "C13": -0.23, "C15": -0.26, "C17": -0.14, "C19": 0.04, "C23": -0.03, "C24": -0.13, "C26": -0.28, "C28": -0.07, "C30": -0.1, "C32": 0.52, "O36": -1.23, "N37": -1.45}, "work_function_eV": {"clean": 2.87, "with_it": 3.65}, "d_band_centre_of_the_bonded_atoms_when_clean_eV": 1.44, "largest_move_of_a_slab_atom_Å": 0.18, "wavenumbers_cm-1": "1257i 32 46 53 61 64 77 89 90 99 107 111 117 131 134 159 163 168 185 209 217 223 233 237 282 296 318 325 335 342 346 368 412 469 558 579 590 596 603 607 613 619 624 637 669 680 686 704 770 776 810 812 824 842 854 922 932 960 961 969 1006 1010 1020 1022 1027 1032 1049 1057 1106 1120 1142 1174 1208 1217 1225 1230 1319 1329 1340 1354 1359 1361 1366 1375 1402 1404 1409 1416 1421 1424 1431 1435 1437 1445 1489 1502 2800 2849 2854 2880 2905 2931 2944 2956 2963 2967 3001 3002 3026 3033 3071 3082 3087 3103 3110 3117 3221", "structure_Å": "Hf1 0.00 0.00 2.35; C2 -0.76 -2.31 2.43; H3 0.01 -3.04 2.71; H4 -1.05 -1.78 3.38; H5 -1.69 -2.88 2.26; C6 5.16 0.97 3.62; H7 6.13 0.50 3.38; H8 5.07 1.85 2.95; H9 5.22 1.35 4.65; C10 4.02 0.01 3.45; C11 2.82 0.01 4.18; H12 2.59 0.68 5.00; C13 1.97 -1.01 3.68; H14 1.16 -1.47 4.25; C15 2.66 -1.66 2.60; H16 2.45 -2.70 2.31; C17 3.95 -1.04 2.51; H18 4.83 -1.51 2.04; C19 -3.91 -0.58 5.27; H20 -4.40 -0.85 4.31; H21 -4.67 -0.04 5.87; H22 -3.67 -1.52 5.79; C23 -2.69 0.26 5.05; C24 -1.36 -0.19 5.06; H25 -1.04 -1.17 5.41; C26 -0.50 0.90 4.67; H27 0.54 0.97 4.99; C28 -1.35 2.05 4.52; H29 -1.02 3.06 4.28; C30 -2.67 1.65 4.72; H31 -3.55 2.28 4.64; C32 1.58 2.83 2.98; H33 2.65 3.06 2.84; H34 1.40 2.58 4.03; H35 1.00 3.74 2.74; O36 1.19 1.76 2.12; N37 -1.94 0.51 1.97; H38 -2.52 0.88 2.74; H39 -2.61 -0.44 1.11; Hf(s) -0.89 -2.12 0.00; Hf(s) 2.21 -1.28 -0.02; Hf(s) -1.76 1.21 -0.03; Hf(s) 1.40 1.86 -0.02; N(s) 0.20 -0.09 0.14; N(s) -2.96 -0.93 0.02"}}, "notes": ["Whatever has over nine atoms other than H is in a wider cell than the rest. Each energy is taken against its own cell's clean slab."], "run_times": ["a search for a fragment's poses with the learned potential PET-MAD (159 atoms): 2,444 s on 16 vCPUs (AMD EPYC).", "a search for a step's saddles with the learned potential PET-MAD (159 atoms): 4,690 s on 16 vCPUs (AMD EPYC).", "rev-vdW-DF2 search for a saddle and its ends in our DFT code, with the learned potential PET-MAD choosing the steps, 2 runs (159 atoms): 2,554 to 4,550 s each on 16 vCPUs (Intel Xeon).", "rev-vdW-DF2 relaxation of a slab in our DFT code (120 atoms): 125 s on 16 vCPUs (AMD EPYC).", "a run of our DFT code that needed more memory, 2 runs (120 to 159 atoms): 345 to 368 s each on 16 vCPUs (AMD EPYC, Intel Xeon).", "rev-vdW-DF2 single point on a slab in our DFT code, with a search for lower electronic states, 2 runs (120 to 159 atoms): 1,102 to 1,631 s each on 32 vCPUs (Intel Xeon).", "r²SCAN+rVV10 single point on a slab in our DFT code, with a search for lower electronic states, 2 runs (120 to 159 atoms): 873 to 994 s each on 16 vCPUs (Intel Xeon).", "optB88-vdW single point on a slab in our DFT code, with a search for lower electronic states, 2 runs (120 to 159 atoms): 267 to 323 s each on 16 vCPUs (AMD EPYC, Intel Xeon).", "RPBE single point on a slab in our DFT code, with a search for lower electronic states, 2 runs (120 to 159 atoms): 183 to 226 s each on 16 vCPUs (AMD EPYC, Intel Xeon).", "rev-vdW-DF2 single point on a slab in our DFT code, with a search for lower electronic states (120 atoms): 122 s on 16 vCPUs (AMD EPYC).", "searches for saddles and their ends with a learned potential, and not DFT (159 atoms): 33 s on one shared H100.", "rev-vdW-DF2 force constants of an adsorbate by finite differences in our DFT code, 7 runs (159 atoms): 1,380 to 6,290 s each on 16 vCPUs (AMD EPYC, Intel Xeon)."]}